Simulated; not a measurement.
{"title": "Dissociative adsorption, on bare β-Ga₂O₃(010): TiCl₄ dissociates at its bond to Cl", "sort": "dissociative adsorption", "process": "Steps of this sort occur in chemical vapour and atomic layer deposition. These molecules and this surface are one of many combinations that were calculated for comparison, and need not be a working process.", "equation": "TiCl₄ → TiCl₃* + Cl*", "notation": "A star marks what is bound to the surface.", "surface": "bare β-Ga₂O₃(010)", "molecules": ["TiCl₄, titanium tetrachloride"], "series": [{"series": "on several surfaces: TiCl₄ dissociates at its bond to Cl", "what_changes": "the surface", "here": "bare β-Ga₂O₃(010)"}, {"series": "on bare β-Ga₂O₃(010): MCl₄ dissociates at its bond to Cl", "what_changes": "the central atom M", "here": "Ti"}, {"series": "on bare β-Ga₂O₃(010): TiL₄ dissociates at its bond to L", "what_changes": "the ligand L", "here": "Cl"}], "method": {"slab": "The slab was cut from the bulk crystal, with 6 planes, of which the lowest 2 are held. Its back is bare and relaxed. The cell has r²SCAN+rVV10's own lattice constants. For this record DFT relaxed all but the 40 held atoms of the slab's 120 (Ga₄₈O₇₂), in a periodic cell of 11.59 by 12.21 Å at 104° (1.37 nm²) that is 27.5 Å high.", "dft": "Plane-wave PAW DFT in our DFT code, with a cutoff of 540 eV (around which the plane waves fade out), the Γ point alone, Gaussian smearing of 0.01 eV and a dipole correction. Each gas is one molecule in a box, at the same cutoff. Structures were converged on r²SCAN+rVV10's own forces, to 0.03 eV/Å unless a doubt says otherwise, by our optimiser, in which a learned potential only chooses the next point. Each energy is then a single point with a search for lower electronic states, magnetic ones included. The values in HSE06-D3(BJ), rev-vdW-DF2, RPBE and ωB97M-V are such single points on r²SCAN+rVV10's structures, and not those methods' own minima or saddles. RPBE has no dispersion term, so can put a state that dispersion binds, as it does a large adsorbed molecule, far too high.", "search": "Paths were searched with the potential PET-MAD (PET-MAD-S 1.6, learned from r²SCAN without spin), with D3(BJ) added. From 16 choices of reacting atoms it relaxed 224 poses with the bonds half made, tried to climb from 32 of them to saddles, and drove the bonds from 20 other starts, and found 16 paths, repeats included. The choices were of these sorts: with the molecule's Ti brought to an O atom bonded to two Ga, and its Cl to a Ga atom bonded to three O, across the bond between those; with the molecule's Ti brought to an O atom bonded to two Ga, and its Cl to a Ga atom bonded to three O; with the molecule's Ti brought to an O atom bonded to three Ga, and its Cl to a Ga atom bonded to three O, across the bond between those; with the molecule's Ti brought to an O atom bonded to two Ga, and its Cl to a Ga atom bonded to four O; with the molecule's Ti brought to an O atom bonded to two Ga, and its Cl to a Ga atom bonded to four O, across the bond between those; with the molecule's Ti brought to an O atom bonded to three Ga, and its Cl to a Ga atom bonded to four O, across the bond between those. A second learned potential made 159 further searches for saddles and relaxed 200 poses of the adsorbed gas. 5 of the lowest paths were then tried in DFT. The record gives one that runs downhill from the gas if there is one, and otherwise the lowest, preferring those without side reactions. Each saddle has a negative curvature in DFT, and was followed down on both sides. A lower path, or another reaction altogether, may exist. Any barrier between the gas and the path's start wasn't searched for in DFT.", "zero_point_terms": "They are harmonic, from the vibrations of 10 atoms at and around the reacting bonds, with all the others held. Each is for r²SCAN+rVV10's own states, and needn't suit a method whose value is between others.", "warnings": "The optimiser's points go through the program's interface for dynamics, which can warn of a trajectory's energy whenever the search jumps to an unrelated structure. A real change of electronic state at a given structure shows against its single point, and is then listed as a doubt."}, "known_errors": ["This sort of step missed our check against measurements. Against 2 measured activation energies of water's and methanol's sticking on Si(001), with zero-point terms added, r²SCAN+rVV10 was off by 0.45 eV on average (123% of their mean size), and too low in each. On the same structures the error was 0.27 eV (74%) in HSE06-D3(BJ), 0.33 eV (92%) in rev-vdW-DF2, 0.15 eV (40%) in RPBE. An apparent activation energy of sticking is only a rough measure of the saddle's energy from the gas. No precursor was checked.", "In 97 random steps of this kind, searched with one potential, a second search with twice the tries found a path more than 0.1 eV lower, or one with no barrier, in 16, where barriers averaged 0.9 eV. Three slower ones hadn't ended, and neither search can find a mechanism that wasn't among its routes.", "On our structures, mostly of non-metals, VASP's single points repeated 133 of r²SCAN+rVV10's barriers to 0.008 eV on average (1% of their mean size), and 159 reaction energies to 0.012 eV (1%). A finer k-mesh moved such values by under 0.01 eV on average (under 1%), and by 0.17 eV at most.", "Energies are electronic ones, extrapolated to no smearing, with no zero-point, thermal or entropy terms and no spin–orbit coupling. They hold for this slab and coverage, and the slab's size wasn't varied for this case."], "doubts": ["Some of these results are doubtful; see the notes after them."], "reacting_bonds": {"site_and_mechanism": "with the molecule's Ti brought to an O atom bonded to two Ga, and its Cl to a Ga atom bonded to three O, across the bond between those", "bonds_to_form": ["Ti121–O111", "Cl122–Ga104"], "bonds_to_break": ["Ti121–Cl122"], "bonds_free_to_break_or_stay": ["O111–Ga104"]}, "outcome": "One saddle was found on the path.", "values": [{"quantity": "barrier, for a later part of the step, with further reactions", "definition": "The energy of the saddle less that of the path's start. It isn't that of the equation as written, since other bonds have changed too (in the path's start, Ga101–Cl124, Ga103–Cl124 and O115–Ti121 formed, and Ti121–Cl124 parted).", "eV": {"r²SCAN+rVV10": 0.02, "HSE06-D3(BJ)": 0.01, "rev-vdW-DF2": 0.03, "RPBE": 0.0, "ωB97M-V": 0.01}, "agreement": "The slab's 4 methods with dispersion span 0.02 eV.", "zero_point_term_to_add_eV": {"r²SCAN+rVV10": 0.0}}, {"quantity": "saddle's energy from the gas, for a later part of the step", "definition": "The energy of the saddle less that of the reactants apart. It's negative where the saddle lies below the gas's level.", "eV": {"r²SCAN+rVV10": -3.38, "HSE06-D3(BJ)": -3.57, "rev-vdW-DF2": -2.88, "RPBE": -1.44, "ωB97M-V": -3.46}, "agreement": "The slab's 4 methods with dispersion agree on the sign, and span 0.69 eV, or 20% of r²SCAN+rVV10's value. RPBE, without dispersion, has the same sign as r²SCAN+rVV10.", "zero_point_term_to_add_eV": {"r²SCAN+rVV10": 0.04}}, {"quantity": "reverse barrier, for a part of the step", "definition": "The energy of the saddle less that of the path's end.", "eV": {"r²SCAN+rVV10": 0.54, "HSE06-D3(BJ)": 0.56, "rev-vdW-DF2": 0.5, "RPBE": 0.47, "ωB97M-V": 0.58}, "agreement": "The slab's 4 methods with dispersion span 0.08 eV, or 15% of r²SCAN+rVV10's value.", "zero_point_term_to_add_eV": {"r²SCAN+rVV10": 0.0}}, {"quantity": "reaction energy", "definition": "The energy of the path's end less that of the reactants apart. It's negative where the step releases energy. The product is the minimum in which this path ends, and may not be the lowest.", "eV": {"r²SCAN+rVV10": -3.92, "HSE06-D3(BJ)": -4.13, "rev-vdW-DF2": -3.38, "RPBE": -1.92, "ωB97M-V": -4.04}, "agreement": "The slab's 4 methods with dispersion agree on the sign, and span 0.75 eV, or 19% of r²SCAN+rVV10's value. RPBE, without dispersion, has the same sign as r²SCAN+rVV10.", "zero_point_term_to_add_eV": {"r²SCAN+rVV10": 0.04}}, {"quantity": "reaction energy to the lowest product found", "definition": "The same equation's energy, to the lowest product of a separate search over sites and conformers, which a learned potential proposed and DFT relaxed. No path to that product was calculated. This case's series take this value. Its route or site, before it relaxed: with the molecule's Ti brought to an O atom bonded to two Ga, and its Cl to a Ga atom bonded to three O, across the bond between those. In it Ga104 is bonded to O116, O98, O111 and Cl122; O111 is bonded to Ti121, Ga104 and Ga85; Ti121 is bonded to O115, O111, Cl123, Cl125 and Cl124; Cl122 is bonded to Ga104 and Ga102. The surface has also rebuilt (Ga103–O109 formed, and Ga85–O115 and Ga103–O115 parted), which the value includes.", "eV": {"r²SCAN+rVV10": -4.51, "HSE06-D3(BJ)": -4.8, "rev-vdW-DF2": -3.88, "RPBE": -2.51, "ωB97M-V": -4.63}, "agreement": "The slab's 4 methods with dispersion agree on the sign, and span 0.92 eV, or 20% of r²SCAN+rVV10's value. RPBE, without dispersion, has the same sign as r²SCAN+rVV10."}], "rate_constants": {"about": "log₁₀ of rates in s⁻¹ over one saddle at one site, by harmonic transition-state theory. Each takes its method's energies, and r²SCAN+rVV10's quantum vibrations of the atoms that the zero-point terms cover, with those under 50 cm⁻¹ raised to that. The spread is that of the methods with dispersion. It isn't the whole error, since tunnelling, other paths, anharmonic motion and the other atoms' entropy are left out. None is given where a barrier is too low for the theory, or from a molecule that the method binds by under 3kT. They haven't been checked against measurements, and aren't rates of growth or etching.", "tables": [{"of": "Backwards from the path's end over the saddle. That saddle is only a later part's, and an earlier one may lie higher.", "rates": [{"celsius": 100, "log10_per_second": {"r²SCAN+rVV10": 4.9, "HSE06-D3(BJ)": 4.6, "rev-vdW-DF2": 5.5, "RPBE": 5.8, "ωB97M-V": 4.4}, "spread_in_decades": 1.1}, {"celsius": 200, "log10_per_second": {"r²SCAN+rVV10": 6.4, "HSE06-D3(BJ)": 6.2, "rev-vdW-DF2": 6.9, "RPBE": 7.2, "ωB97M-V": 6.0}, "spread_in_decades": 0.9}, {"celsius": 300, "log10_per_second": {"r²SCAN+rVV10": 7.4, "HSE06-D3(BJ)": 7.3, "rev-vdW-DF2": 7.9, "RPBE": 8.0, "ωB97M-V": 7.1}, "spread_in_decades": 0.8}, {"celsius": 400, "log10_per_second": {"r²SCAN+rVV10": 8.2, "HSE06-D3(BJ)": 8.0, "rev-vdW-DF2": 8.5, "RPBE": 8.7, "ωB97M-V": 7.9}, "spread_in_decades": 0.6}]}]}, "notes": ["In the potential, 1 of the 16 paths that were found reached the product with no saddle."], "states": {"about": "All of these are r²SCAN+rVV10's, unless a key names another method. An atom's number is its place in the cell, and a bonded neighbour is any atom within about 1.3 times the sum of the covalent radii, which at a saddle can be a mere contact. Energies count from the surface before the step, with any arriving gas far away. An imaginary wavenumber is from DFT's curvature along a direction that the optimiser's model gave, so its size is a lower limit. A slab's gap and edges are those of the whole thin slab at its k-points, surface states and underside included, so they aren't the material's own. Where a molecule has no bound empty level, its LUMO is a state of its box. The dipole is the whole cell's, and is positive where its positive end is on top.", "in_order": [{"state": "the surface before the step", "is": "a minimum", "lengths_Å": {"O111–Ga104": 1.73}, "bonded_neighbours_Å": {"Ga104": "O111 1.73, O116 1.79, O98 1.83", "O111": "Ga104 1.73, Ga85 1.85"}, "bader_charges_e": {"Ga104": 1.85, "O111": -1.24}, "gap_eV": {"r²SCAN+rVV10": 1.92, "HSE06-D3(BJ)": 3.11}, "band_edges_from_the_vacuum_eV": {"r²SCAN+rVV10": {"highest_filled": -6.41, "lowest_empty": -4.48}, "HSE06-D3(BJ)": {"highest_filled": -7.19, "lowest_empty": -4.08}}, "dipole_e_Å": 0.0}, {"state": "the arriving gas", "is": "a molecule of TiCl₄", "lengths_Å": {"Ti121–Cl122": 2.17}, "bonded_neighbours_Å": {"Ti121": "Cl125 2.17, Cl122 2.17, Cl123 2.17, Cl124 2.17", "Cl122": "Ti121 2.17"}, "bader_charges_e": {"Ti121": 2.03, "Cl122": -0.51}, "homo_lumo_gap_eV": {"r²SCAN+rVV10": 4.07, "HSE06-D3(BJ)": 5.11}}, {"state": "the path's start", "is": "a minimum", "energy_eV": -3.4, "lengths_Å": {"Ti121–O111": 1.93, "Cl122–Ga104": 2.25, "Ti121–Cl122": 2.67, "O111–Ga104": 1.9}, "bonded_neighbours_Å": {"Ga104": "O116 1.83, O98 1.85, O111 1.90, Cl122 2.25", "O111": "Ga85 1.90, Ga104 1.90, Ti121 1.93", "Ti121": "O111 1.93, O115 1.96, Cl123 2.18, Cl125 2.24, Cl124 2.62, Cl122 2.67", "Cl122": "Ga104 2.25, Ti121 2.67"}, "bader_charges_e": {"Ga104": 1.89, "O111": -1.27, "Ti121": 2.16, "Cl122": -0.58, "sum over the atoms from the gas": -0.01}, "gap_eV": {"r²SCAN+rVV10": 1.47, "HSE06-D3(BJ)": 2.75}, "dipole_e_Å": -0.26, "other_bonds_since_the_reactants": "Ga101–Cl124, Ga103–Cl124 and O115–Ti121 formed, and Ga85–O115 and Ti121–Cl124 parted"}, {"state": "the saddle", "is": "a saddle", "energy_eV": -3.38, "lengths_Å": {"Ti121–O111": 1.89, "Cl122–Ga104": 2.18, "Ti121–Cl122": 3.04, "O111–Ga104": 1.93}, "angles_deg": {"Cl122–Ti121–O111": 67, "Ga104–O111–Ti121": 124, "Ti121–Cl122–Ga104": 79, "O111–Ga104–Cl122": 89}, "imaginary_wavenumber_per_cm": 64, "bonded_neighbours_Å": {"Ga104": "O116 1.83, O98 1.85, O111 1.93, Cl122 2.18", "O111": "Ti121 1.89, Ga104 1.93, Ga85 1.93", "Ti121": "O111 1.89, O115 1.93, Cl123 2.18, Cl125 2.23, Cl124 2.61", "Cl122": "Ga104 2.18"}, "bader_charges_e": {"Ga104": 1.88, "O111": -1.26, "Ti121": 2.16, "Cl122": -0.59, "sum over the atoms from the gas": -0.03}, "gap_eV": {"r²SCAN+rVV10": 1.44, "HSE06-D3(BJ)": 2.72}, "dipole_e_Å": -0.28, "other_bonds_since_the_reactants": "Ga101–Cl124, Ga103–Cl124 and O115–Ti121 formed, and Ga85–O115 and Ti121–Cl124 parted"}, {"state": "the path's end", "is": "a minimum", "energy_eV": -3.92, "lengths_Å": {"Ti121–O111": 1.8, "Cl122–Ga104": 2.27, "Ti121–Cl122": 4.6, "O111–Ga104": 1.93}, "bonded_neighbours_Å": {"Ga104": "O116 1.81, O98 1.82, O111 1.93, Cl122 2.27", "O111": "Ti121 1.80, Ga104 1.93, Ga85 2.15", "Ti121": "O111 1.80, O115 1.98, Cl123 2.20, Cl125 2.22, Cl124 2.52", "Cl122": "Ga104 2.27, Ga102 2.42"}, "bader_charges_e": {"Ga104": 1.9, "O111": -1.2, "Ti121": 2.15, "Cl122": -0.55, "sum over the atoms from the gas": -0.05}, "gap_eV": {"r²SCAN+rVV10": 1.45, "HSE06-D3(BJ)": 2.71}, "dipole_e_Å": 0.02, "other_bonds_since_the_reactants": "Ga101–Cl124, Ga102–Cl122, Ga103–Cl124 and O115–Ti121 formed, and Ga85–O115 parted"}]}, "structures": {"about": "Positions in Å of the reacting groups and the atoms that hold them, with the vacuum along +z. The slab is periodic in its plane, so two bonded atoms may be printed a cell apart. The minima and saddles are r²SCAN+rVV10's.", "the path's start": "Ga85 1.61 9.97 12.04; O98 4.32 11.79 12.32; Ga101 1.30 13.06 13.58; Ga102 7.18 13.35 13.41; Ga103 -1.42 10.61 13.77; Ga104 4.25 10.67 13.80; O111 2.49 9.99 13.72; O115 -0.08 9.28 14.31; O116 5.74 9.62 13.75; Ti121 1.51 9.70 15.37; Cl122 3.70 11.13 15.92; Cl123 2.14 7.64 15.68; Cl124 0.07 11.88 15.24; Cl125 1.06 10.02 17.54", "the saddle": "Ga85 1.63 9.97 12.06; O98 4.32 11.79 12.32; Ga101 1.29 13.07 13.59; Ga102 7.17 13.34 13.41; Ga103 -1.44 10.63 13.77; Ga104 4.30 10.72 13.83; O111 2.50 10.03 13.78; O115 -0.11 9.28 14.30; O116 5.76 9.62 13.71; Ti121 1.47 9.70 15.33; Cl122 3.97 11.33 15.89; Cl123 2.01 7.61 15.67; Cl124 0.03 11.88 15.24; Cl125 1.26 10.13 17.51", "the path's end": "Ga85 1.63 9.99 12.08; O98 4.34 11.80 12.26; Ga101 1.28 13.15 13.55; Ga102 7.02 13.02 13.72; Ga103 -1.45 10.69 13.76; Ga104 4.55 10.79 13.77; O111 2.74 10.14 13.92; O115 0.01 9.46 14.07; O116 5.82 9.51 13.70; Ti121 1.54 9.88 15.24; Cl122 5.68 11.89 15.39; Cl123 1.68 7.79 15.90; Cl124 -0.05 11.84 15.38; Cl125 2.55 10.89 16.94"}, "notes_on_the_results": {"doubts": ["At the path's start Ti121–Cl122 parted already. No saddle was located for that, and one may lie higher.", "By the path's start, Ga101–Cl124, Ga103–Cl124 and O115–Ti121 formed, and Ti121–Cl124 parted too. The equation doesn't show that, and the energies include it.", "Another proposed path, which might be lower, came to nothing in DFT. It reacted in another way first."]}, "run_times": ["search for the step's paths with the learned potential PET-MAD and D3(BJ) (125 atoms): 4,259 s on 16 vCPUs (AMD EPYC).", "first guesses at the step's saddles with the learned potential PET-MAD and D3(BJ) (125 atoms): 438 s on 16 vCPUs (AMD EPYC).", "searches for saddles and their ends with a learned potential, and not DFT, 3 runs (125 atoms): 21 to 71 s each on one shared H100.", "turning groups about their bonds, with no energies: 2 s on 4 vCPUs (Intel Xeon).", "relaxations with a learned potential, and not DFT, 2 runs (125 atoms): 28 to 58 s each on one shared H100.", "checks of the proposed structures with the learned potential PET-MAD and D3(BJ), 2 runs (125 atoms): 19 to 245 s each on 8 vCPUs (AMD EPYC, Intel Xeon).", "r²SCAN+rVV10 relaxation in our DFT code, with the learned potential PET-MAD choosing the steps, 6 runs (120 to 125 atoms): 70 to 221 s each on 16 vCPUs (AMD EPYC, Intel Xeon).", "r²SCAN+rVV10 single point in our DFT code, with a search for lower electronic states, 9 runs (120 to 125 atoms): 91 to 366 s each on 16 vCPUs (AMD EPYC, AMD EPYC 9755, Intel Xeon, Intel Xeon 6975P-C).", "r²SCAN+rVV10 relaxation of a molecule in our DFT code, with the learned potential PET-MAD choosing the steps (5 atoms): 19 s on 8 vCPUs (AMD EPYC).", "r²SCAN+rVV10 single point of a molecule in our DFT code, with a search for lower electronic states (5 atoms): 27 s on 8 vCPUs (AMD EPYC).", "r²SCAN+rVV10 search for saddles and their ends in our DFT code, with the learned potential PET-MAD choosing the steps (125 atoms): 1,330 s on 16 vCPUs (AMD EPYC).", "search for the lowest product with the learned potential PET-MAD and D3(BJ) (125 atoms): 265 s on 16 vCPUs (Intel Xeon).", "rev-vdW-DF2 single point in our DFT code, with a search for lower electronic states, 2 runs (120 to 125 atoms): 48 to 57 s each on 16 vCPUs (AMD EPYC, Intel Xeon).", "RPBE single point in our DFT code, with a search for lower electronic states, 2 runs (120 to 125 atoms): 52 to 149 s each on 16 vCPUs (AMD EPYC, Intel Xeon).", "HSE06-D3(BJ) single point in our DFT code, with a search for lower electronic states (125 atoms): 17 s on one H100.", "ωB97M-V single point in our DFT code, with a search for lower electronic states (125 atoms): 31 s on one H100.", "rev-vdW-DF2 single point of a molecule in our DFT code, with a search for lower electronic states (5 atoms): 17 s on 8 vCPUs (AMD EPYC).", "RPBE single point of a molecule in our DFT code, with a search for lower electronic states (5 atoms): 7 s on 8 vCPUs (AMD EPYC).", "HSE06-D3(BJ) single point of a molecule in our DFT code, with a search for lower electronic states (5 atoms): 30 s on 8 vCPUs (AMD EPYC).", "ωB97M-V single point of a molecule in our DFT code, with a search for lower electronic states (5 atoms): 73 s on 8 vCPUs (AMD EPYC).", "HSE06-D3(BJ) single point in our DFT code, with a search for lower electronic states (120 atoms): 12 s on one H200.", "ωB97M-V single point in our DFT code, with a search for lower electronic states (120 atoms): 40 s on one H200.", "rev-vdW-DF2 single points on 3 structures in our DFT code, with a search for lower electronic states (125 atoms): 206 s on 16 vCPUs (Intel Xeon).", "RPBE single points on 3 structures in our DFT code, with a search for lower electronic states (125 atoms): 294 s on 16 vCPUs (Intel Xeon).", "HSE06-D3(BJ) single points on 3 structures in our DFT code, with a search for lower electronic states (125 atoms): 50 s on one H100.", "ωB97M-V single points on 3 structures in our DFT code, with a search for lower electronic states (125 atoms): 96 s on one H100.", "r²SCAN+rVV10 force constants by finite differences in our DFT code, 4 runs (120 to 125 atoms): 319 to 1,009 s each on 16 vCPUs (AMD EPYC, Intel Xeon).", "r²SCAN+rVV10 force constants by finite differences in our DFT code (5 atoms): 121 s on 8 vCPUs (AMD EPYC)."]}